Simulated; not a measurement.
{"formula": "Y2Pt4InGe3", "space_group": "P-4m2", "property": "orbital make-up of the electronic states", "method": {"name": "r²SCAN, with Löwdin's projections of the states", "program": "our DFT code", "known_error": "In our tests on 61 crystals, our DFT code and VASP agreed within 0.05 eV on a centre and 1 point on a share nine times in ten, but another choice of orbitals often changes a share by 10 to 60% of itself, and typically moves a centre by 0.1 eV, or by 0.3 for an early metal's d and 0.7 for a metal's p."}, "notes": ["Our DFT code projects the states on free atoms' orbitals, made orthogonal by Löwdin's method, and our own script averages over energy, so counts and shares are approximate.", "A shell's centre is the mean energy of the middle 80% of its filled states, over all its element's atoms, and its marks are the means around their 10% and 90% points. Its count includes its share of the bonds, so a formally empty shell has one too.", "Energies are from the Fermi level, and states are counted down to −12 eV, or −17 for Y 4d, In 5s, In 5p, Ge 4s and Ge 4p. A shell may have gaps between its marks, so its centre is a mean and needn't be a level. Weight in a distant band can pull a mark far out, and the centre too.", "Densities of states are of both spins, and are converged to about 5%, except beside narrow peaks and in dips. Those at the Fermi level are averaged over about 0.1 eV, so beside a steep edge they take in its tail.", "The rest of the states lies in shells that aren't named, such as most elements' outer s, or in no orbital, as between the atoms. Most metals' empty p shells aren't projected on, so their neighbours' counts and shares take in part of that weight.", "The d shell of Y is wide enough to take in part of the neighbours' states, so its weight in the filled states and at the Fermi level can be too high.", "These states are calculated without spin–orbit coupling, which would split In 5p and Pt 5d."], "structure": {"cell": {"a": 4.165, "c": 10.967}, "sites": [["Y", "2g", 0, 0.5, 0.2374], ["Pt", "1a", 0, 0, 0], ["Pt", "1b", 0.5, 0.5, 0], ["Pt", "2g", 0, 0.5, 0.6517], ["In", "1c", 0.5, 0.5, 0.5], ["Ge", "1d", 0, 0, 0.5], ["Ge", "2g", 0, 0.5, 0.8698]], "relaxed_in": "r²SCAN", "starting_structure": "a calculated one from the Alexandria database"}, "values": {"filled_shells": {"Y 4d": {"electrons_per_atom": 2.0, "centre_eV": -2.79, "lower_mark_eV": -7.7, "upper_mark_eV": -0.3}, "Pt 5d": {"electrons_per_atom": 9.0, "centre_eV": -3.93, "lower_mark_eV": -5.9, "upper_mark_eV": -2.1}, "In 5s": {"electrons_per_atom": 1.1, "centre_eV": -6.49, "lower_mark_eV": -10.3, "upper_mark_eV": -1.7}, "In 5p": {"electrons_per_atom": 2.2, "centre_eV": -4.05, "lower_mark_eV": -9.7, "upper_mark_eV": -0.6}, "Ge 4s": {"electrons_per_atom": 1.4, "centre_eV": -9.53, "lower_mark_eV": -11.2, "upper_mark_eV": -3.2}, "Ge 4p": {"electrons_per_atom": 2.9, "centre_eV": -4.09, "lower_mark_eV": -6.8, "upper_mark_eV": -0.7}}, "states_at_the_fermi_level_per_eV_per_atom": 0.53, "mean_states_per_eV_per_atom_in_ranges_from_the_fermi_level": {"−1.5 to 0 eV": 0.47, "−0.3 to 0 eV": 0.54, "0 to 0.3 eV": 0.53, "0 to 1.5 eV": 0.37}, "shares_at_the_fermi_level_percent": {"Pt 5d": 36, "Y 4d": 26, "Ge 4p": 23, "In 5p": 5, "Ge 4s": 2, "In 5s": 1, "the rest": 8}, "states_at_the_fermi_level_per_eV_per_atom_of_its_element": {"Y 4d": 0.67, "Pt 5d": 0.47, "In 5s": 0.045, "In 5p": 0.27, "Ge 4s": 0.033, "Ge 4p": 0.4}}, "ground_state": {"method": "r²SCAN", "program": "our DFT code", "energy_above_hull_meV_per_atom": 60, "magnetic_order": "none"}, "notes_on_the_results": {"notes": ["Within 1.5 eV of the Fermi level the density of states, per eV and atom and averaged over about 0.1 eV, is highest (0.58) at −0.10 eV. Within 1.5 eV of the Fermi level it is lowest (0.25) at +0.70 eV."]}, "run_times": {"this_property": ["Our DFT code, r²SCAN single point with density of states (10 atoms, 324 k-points, 1,536-point k-mesh for the density of states): 34 s on 16 vCPUs (AMD EPYC)."]}}